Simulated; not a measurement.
{"formula": "ScTeS", "space_group": "Cmcm", "property": "orbital make-up of the electronic states", "method": {"name": "r²SCAN+rVV10, with Löwdin's projections of the states", "program": "our DFT code", "known_error": "In our tests on 61 crystals, our DFT code and VASP agreed within 0.05 eV on a centre and 1 point on a share nine times in ten, but another choice of orbitals often changes a share by 10 to 60% of itself, and typically moves a centre by 0.1 eV, or by 0.3 for an early metal's d and 0.7 for a metal's p."}, "notes": ["Our DFT code projects the states on free atoms' orbitals, made orthogonal by Löwdin's method, and our own script averages over energy, so counts and shares are approximate.", "A shell's centre is the mean energy of the middle 80% of its filled states, over all its element's atoms, and its marks are the means around their 10% and 90% points. Its count includes its share of the bonds, so a formally empty shell has one too.", "Energies are from the Fermi level, and states are counted down to −17 eV. A shell may have gaps between its marks, so its centre is a mean and needn't be a level. Weight in a distant band can pull a mark far out, and the centre too.", "Densities of states are of both spins, and are converged to about 5%, except beside narrow peaks and in dips. Those at the Fermi level are averaged over about 0.1 eV, so beside a steep edge they take in its tail.", "The rest of the states lies in shells that aren't named, such as most elements' outer s, or in no orbital, as between the atoms. Most metals' empty p shells aren't projected on, so their neighbours' counts and shares take in part of that weight.", "The d shell of Sc is wide enough to take in part of the neighbours' states, so its weight in the filled states and at the Fermi level can be too high.", "These states are calculated without spin–orbit coupling, which would split Te 5p."], "values": {"filled_shells": {"Sc 3d": {"electrons_per_atom": 1.7, "centre_eV": null, "lower_mark_eV": null, "upper_mark_eV": -0.8}, "Te 5s": {"electrons_per_atom": 1.8, "centre_eV": -11.71, "lower_mark_eV": -13.2, "upper_mark_eV": -7.5}, "Te 5p": {"electrons_per_atom": 4.3, "centre_eV": -3.28, "lower_mark_eV": -6.2, "upper_mark_eV": -1.1}, "S 3p": {"electrons_per_atom": 4.8, "centre_eV": -4.06, "lower_mark_eV": -5.4, "upper_mark_eV": -2.8}}, "states_at_the_fermi_level_per_eV_per_atom": 0.26, "mean_states_per_eV_per_atom_in_ranges_from_the_fermi_level": {"−1.5 to 0 eV": 0.22, "−0.3 to 0 eV": 0.23, "0 to 0.3 eV": 0.31, "0 to 1.5 eV": 0.57}, "shares_at_the_fermi_level_percent": {"Sc 3d": 55, "Te 5p": 32, "S 3p": 5, "Te 5s": 4, "the rest": 5}, "states_at_the_fermi_level_per_eV_per_atom_of_its_element": {"Sc 3d": 0.43, "Te 5s": 0.029, "Te 5p": 0.25, "S 3p": 0.035}}, "structure": {"cell": {"a": 3.973, "b": 14.435, "c": 5.215}, "sites": [["Sc", "4c", 0, 0.1925, 0.25], ["Te", "4c", 0, 0.5398, 0.25], ["S", "4c", 0, 0.8059, 0.25]], "relaxed_in": "r²SCAN+rVV10", "starting_structure": "a calculated one from the Alexandria database"}, "ground_state": {"method": "r²SCAN+rVV10", "program": "our DFT code", "energy_above_hull_meV_per_atom": 92, "magnetic_order": "none"}, "notes_on_the_results": {"notes": ["Part of Sc 3d lies far down, among the s bands, which pull its lower mark down to −9.4 eV, and can pull its centre too, which comes out at −3.60 eV, so neither is given as a value.", "Within 1.5 eV of the Fermi level the density of states, per eV and atom and averaged over about 0.1 eV, is highest (1.06) at the upper end of that range. Within 1.5 eV of the Fermi level it is lowest (0.17) at −0.80 eV."]}, "run_times": {"this_property": ["Our DFT code, r²SCAN+rVV10 single point with density of states (6 atoms, 567 k-points, 3,757-point k-mesh for the density of states): 16 s on 16 vCPUs (AMD EPYC)."]}}